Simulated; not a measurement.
{"formula": "Mg3Pd4Ga4", "space_group": "Immm", "property": "Bader charges", "method": {"name": "r²SCAN, with Bader's analysis of the density", "program": "our DFT code", "known_error": "In our tests on over 100 crystals, our DFT code's and VASP's mean charges of an element differed by 0.01 e in the median, and by about 0.3 e at most, in perchlorates, where our DFT code's match a calculation with all the electrons."}, "notes": ["Sites are numbered by element in the order of the structure's list, and are given only where an element's atoms differ by 0.05 e or more.", "A Bader charge is not an oxidation state: in a salt it's usually smaller, and in an alloy it also counts how the atoms share the space.", "Our own script averages the atoms' charges, and gives any maximum of the density on a bond between two like atoms of a non-metal or metalloid to those atoms.", "Electrons between the atoms, as in an electride, count as an atom's unless the density has a maximum there."], "structure": {"cell": {"a": 3.172, "b": 7.9, "c": 14.67}, "sites": [["Mg", "2a", 0, 0, 0], ["Mg", "4j", 0.5, 0, 0.3982], ["Pd", "4h", 0, 0.2121, 0.5], ["Pd", "4i", 0, 0, 0.2467], ["Ga", "8l", 0, 0.2991, 0.3354]], "relaxed_in": "r²SCAN", "starting_structure": "a calculated one from the Alexandria database"}, "values": {"mean_charges_e": {"Mg": 1.58, "Pd": -1.39, "Ga": 0.21}, "charges_of_unlike_sites_e": {"Pd1": -1.67, "Pd2": -1.12}, "mean_basin_volumes_Å3": {"Mg": 6.1, "Pd": 24.5, "Ga": 16.9}}, "ground_state": {"method": "r²SCAN", "program": "our DFT code", "energy_above_hull_meV_per_atom": 78, "magnetic_order": "none"}, "run_times": {"this_property": ["Our DFT code, r²SCAN single point with Bader charges (11 atoms, 540 k-points): 14 s on 16 vCPUs (AMD EPYC)."]}}